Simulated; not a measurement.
{"formula": "CaAs2O6", "space_group": "P-31m", "property": "refractive index and optical absorption", "method": {"name": "r²SCAN by independent particles, moved to HSE06's gap, without excitons, local fields, phonons or spin–orbit coupling", "program": "dft", "known_error": "In our tests on 54 crystals with direct gaps over 1.2 eV, it missed the refractive index measured below the gap by 3% on average, while Abbe numbers were about a quarter too high, and absorption near the edge was often only half the measured."}, "notes": ["Coordinates of k are in the reciprocal axes of the conventional cell.", "The remaining notes are on the crystal's structure and ground state.", "The gap in r²SCAN is typically 20 to 30% too narrow, by our tests."], "structure": {"cell": {"a": 4.841, "c": 5.097}, "sites": [["Ca", "1a", 0, 0, 0], ["As", "2d", "1/3", "2/3", 0.5], ["O", "6k", 0.3769, 0, 0.2981]], "relaxed_in": "r²SCAN", "starting_structure": "a calculated one from the Materials Project"}, "values": {"refractive_index_at_long_wavelengths": 1.81, "electronic_permittivity": 3.27, "refractive_index_at_589_nm": 1.83, "refractive_index_at_589_nm_by_polarisation": {"across c": 1.85, "along c": 1.79}, "birefringence_at_long_wavelengths": 0.053, "birefringence_at_589_nm": 0.057, "abbe_number": 57, "onset_of_direct_absorption_at_1_per_μm_eV": 6.03, "onset_above_band_gap_eV": 0.31, "onset_of_direct_absorption_at_10_per_μm_eV": 6.53, "direct_absorption_at_589_nm_per_μm": 0, "efficiency_of_an_ideal_solar_cell_0.5_μm_thick_by_direct_absorption_percent": 0.0}, "measured": ["Measured: refractive index 1.635 (at 589 nm, greatest principal value).", "Measured: refractive index 1.629 (at 589 nm, least principal value)."], "ground_state": {"method": "r²SCAN", "program": "dft", "energy_above_hull_meV_per_atom": 0, "magnetic_order": "none"}, "notes_on_the_results": {"notes": ["Every transition is moved up by 1.21 eV, which makes the least direct gap 6.02 eV, as in HSE06. The band gap in HSE06 is 5.71 eV, and without phonons nothing is absorbed between the two.", "The transition across r²SCAN's least direct gap, at a point near k = (0.06, 0, 0), is weak: its Kane energy 2|p|²/m is 0.67 eV, as a mean over polarisations (0.38 across c and 1.3 along c). The first transition at that point whose mean Kane energy is 1 eV or more lies 0.15 eV higher.", "The polarisations' onsets lie close together: their spread, from where one reaches 1 per μm to where all do, is 0.03 eV.", "Up to 13 eV, the mean ε₂, smoothed, has peaks of 2.3 at 7.3 eV, 2.5 at 7.9 eV, 4.8 at 10.7 eV and 5.6 at 12.5 eV.", "The onsets share the error of HSE06's gap. In our tests on crystals other than halides to which it gave 4 to 6 eV, HSE06 missed 14 measured band gaps by 0.4 eV on average, nearly always too narrow, and 28 edges of absorption by as much, either way."]}, "run_times": {"this_property": ["HSE06 single point with band energies (9 atoms, 4×4×4 k-mesh, bands at 4 k-points): 14 s on 16 vCPUs (AMD EPYC).", "r²SCAN single point with independent-particle optics, 2 runs (9 atoms, 6×6×6 k-mesh): 4 s (1 k-point for the optics, 22 empty bands) and 5.4 min (30 empty bands) on 4 vCPUs.", "Together these used 26 vCPU-minutes."]}}